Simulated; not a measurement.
{"reaction": "[In(H₂O)₆]³⁺ + C₆H₁₂NO₄⁻ ⇌ [In(C₆H₁₂NO₄)(H₂O)₃]²⁺ + 3 H₂O", "what": "Binding of C₆H₁₂NO₄⁻, to give In(III) with 1 × bicinate, at a net charge of +2", "ligand": {"name": "bicinate", "as_a_neutral_molecule": "C₆H₁₃NO₄", "SMILES_without_its_movable_protons,_and_with_its_donors_numbered": "[N:1](CC[O-:4])(CC[O-:5])CC([O-:2])=[O:3]"}, "about": "An equilibrium in water at 25 °C and infinite dilution, of the sort that decides what wet etches, cleans and polishes dissolve and keep in solution. A complex here has one central atom, and is given in its lowest form found, with whatever number of bound waters that has. Ions and ligands are crossed to fill series, so many of these species would really precipitate, polymerise or react further, or form too slowly to be seen, and none of that is considered.", "series": ["Binding of C₆H₁₂NO₄⁻, to give M(III) with 1 × bicinate, at a net charge of +2", "Binding of L, with a charge of −1, to give In(III) with 1 × L, at a net charge of +2", "Binding of C₆H₁₂NO₄⁻, to give In(III) with n × bicinate, at a net charge of +3 − n"], "method": {"solvent": "There are two models of the water, both inside a continuum. The fuller one gives each solute 12 explicit outer waters, beyond any that are bound to its centre. The other has no outer waters. The continuum has no hydrogen bonds, and hydrates small or highly charged ions too weakly, so without outer waters a reaction that neutralises charge is often too favourable by many powers of ten.", "structures": "The learned potential OrbMol-v2, with a cheap continuum and corrections from DFT, searched the number of bound waters, the donors, the protons' places, the shape and the conformation. The lowest forms were then relaxed in B3LYP-D4 by PySCF, in C-PCM water with SMD's radii, with def2-SVP on H to F, def2-TZVP on heavier atoms (less the main groups' f functions), and diffuse functions on N, chalcogens and halogens. They were ranked by their free energy in ωB97M-V, the main method, less 8 kJ/mol for each bound water, which is our estimate of its gain from outer waters. The lowest was given outer waters, as were any close second and any likely form with one or two more bound waters, which may last only among outer ones. The lowest of those was then taken, by that method and the potential's vibrations, or by DFT's own where those were in doubt. It's used in every method. The model with no outer waters uses the form from which that cluster was begun, which needn't be its own lowest. Except under its clusters, a species is described below as it is with no outer waters.", "outer_waters": "The learned potential searched about 250 arrangements of the outer waters on that form, and B3LYP-D4 relaxed the whole of the likeliest cluster in which the solute keeps its protons and ligands. Its vibrations are from one-sided differences of DFT's forces, less the potential's estimate of their anharmonic error. A solute X has the chemical potential of X(H₂O)₁₂, less that of (H₂O)₁₂ at a twelfth of the liquid's concentration. One minimum so stands for the liquid's many arrangements. Bound waters may come off as it relaxes, which leaves more than 12 outer ones, and those further ones are subtracted at water's own chemical potential. The solute's conformation isn't searched again among the waters, so it may keep an inner hydrogen bond that they would really open. A free ligand, or an ion with only water's ligands, usually has the mean of two or three independent searches. Any CCSD(T) value with outer waters is ωB97M-V's, plus what CCSD(T) changes in the reaction without them, in which each proton is for this counted as H₃O⁺ less H₂O. There is none if a species has another form among the waters.", "free_energies": "All methods share the terms for nuclear motion: a rigid rotor with B3LYP-D4's unscaled harmonic vibrations, from differences of its forces, with Grimme's free-rotor entropy for modes under about 100 cm⁻¹. Small imaginary wavenumbers, which waters' nearly free turns often give, count as real. The terms include the spin's multiplicity and the symmetry number, which for a complex and its clusters is that of its donors on the nearest ideal polyhedron, halved if it's chiral and its ligand isn't. A linear complex has the whole molecule's, if that is larger. Other forms, conformers and orbital degeneracy aren't counted. Solutes are at 1 mol/L, and water is the pure liquid.", "energies": "Final energies are single points by PySCF, in the def2-TZVPD basis with density fitting, in SMD's continuum of water at 25 °C, with SMD18's radii for Br and I and at least 2 Å for each metal. Elements past Kr have def2's scalar-relativistic core potentials, and there is no other relativity, no spin–orbit coupling and no counterpoise correction. The second continuum is C-PCM, with 1.2 times the van der Waals radii (1.32 Å for H, and at least 2.4 Å for metals) and no surface tensions. The values in a vacuum are on the same structures. There most ions with two or more negative charges don't bind their last electrons, which only the basis holds in.", "water": "With outer waters, a water molecule's chemical potential is the step from (H₂O)₁₂ to (H₂O)₁₃, by the means of about 16 searches of each. Without them, it's that of one molecule in the continuum, at 55.34 mol/L.", "properties": "Charges, spins and Wiberg's bond orders are of ωB97M-V's orbitals in SMD, in intrinsic atomic orbitals that are built on the free atoms' Hartree–Fock orbitals. The frontier levels are that calculation's too, where the lowest empty one is often a diffuse state, and the dipole is about the centre of mass.", "tests": "Of 464 species that were searched again with twice the starts, 13 came out over 14 kJ/mol lower with outer waters, which is 2.5 powers of ten in a constant, and 13 as much higher. The largest fall was 25 kJ/mol. Of 925 searches of outer waters on ions that had several, 1 ended over 25 kJ/mol above their middle one, or the lower of two. Such a stray is left out, but wouldn't be noticed in a complex with a ligand, which nearly always has only one. In 189 reactions with no outer waters, ωB97M-V/def2-QZVPPD was 2.9 kJ/mol from the main method on average (4.2% of their free energies' mean size). In 189 reactions with no outer waters, ωB97M-V by Psi4 was 0.9 kJ/mol from the main method on average (1.3% of their free energies' mean size).", "runs": "The runs below include those on rival forms, whose warnings needn't apply to the forms that are used."}, "results": [{"model": "with 12 outer waters", "equation": "[In(H₂O)₆]³⁺ + C₆H₁₂NO₄⁻ ⇌ [In(C₆H₁₂NO₄)(H₂O)₃]²⁺ + 3 H₂O", "known_error": "Against 553 binding constants that were measured, or follow from measured constants, ωB97M-V's values with 12 outer waters were 2.5 powers of ten off on average (50% of their mean size), with a mean error of +1.8. The other methods' average misses were: PBE0-D3(BJ) 3.3, r²SCAN-D4 2.9, CCSD(T) 2.5 (on 131). Between like-charged cases that differ only in the ion or the ligand, the 2741 changes were off by 67% of their measured mean size, and 92% of the 1754 of a power of ten or more had the right sign. Within one oxidation state, the 2708 changes were off by 67% of their measured mean size, and 92% of the 1736 of a power of ten or more had the right sign. The check of ωB97M-V, whose marks were 2 powers of ten, 50% and 85%, was missed. For the 80 with a ligand that we class, like this one, as binding by three or more donors, the mean error was +6.2, with a standard deviation of 4.0. For the 51 with this case's charges, the mean error was +0.3, with a standard deviation of 2.1. For the 17 with this ion, the mean error was +0.4, with a standard deviation of 2.4. Too few have this ligand to give an error for those.", "scatter": "Independent searches of one solute's outer waters scatter by about 6 kJ/mol, which here is a standard deviation of about 1.4 in the value.", "log₁₀ K of binding": {"ωB97M-V": 11.1, "PBE0-D3(BJ)": 10.4, "r²SCAN-D4": 11.1}, "agreement": "The 3 methods agree in sign, and span 0.7, or 6% of ωB97M-V's value. They share the structures and the model of the water, whose errors aren't in that spread."}, {"model": "with no outer waters", "equation": "[In(H₂O)₆]³⁺ + C₆H₁₂NO₄⁻ ⇌ [In(C₆H₁₂NO₄)(H₂O)₃]²⁺ + 3 H₂O", "known_error": "Against 553 binding constants that were measured, or follow from measured constants, ωB97M-V's values with no outer waters were 9.3 powers of ten off on average (185% of their mean size), with a mean error of +9.3. The other methods' average misses were: PBE0-D3(BJ) 10.0, r²SCAN-D4 10.1, LC-ωPBE-D3(BJ) 10.4, CCSD(T) 9.1 (on 188). Between like-charged cases that differ only in the ion or the ligand, the 2741 changes were off by 121% of their measured mean size, and 93% of the 1754 of a power of ten or more had the right sign. Within one oxidation state, the 2708 changes were off by 120% of their measured mean size, and 93% of the 1736 of a power of ten or more had the right sign. The check of ωB97M-V, whose marks were 2 powers of ten, 50% and 85%, was missed. For the 80 with a ligand that we class, like this one, as binding by three or more donors, the mean error was +16.8, with a standard deviation of 9.9. For the 51 with this case's charges, the mean error was +10.5, with a standard deviation of 5.4. For the 17 with this ion, the mean error was +11.2, with a standard deviation of 5.1. Too few have this ligand to give an error for those.", "log₁₀ K of binding": {"ωB97M-V": 22.5, "PBE0-D3(BJ)": 21.7, "r²SCAN-D4": 21.7, "LC-ωPBE-D3(BJ)": 23.3}, "agreement": "The 4 methods agree in sign, and span 1.6, or 7% of ωB97M-V's value. They share the structures and the model of the water, whose errors aren't in that spread.", "in_another_continuum": {"ωB97M-V in C-PCM": 29.9}}], "free_energy's_parts_kJ_per_mol": {"ωB97M-V energy in a vacuum": -1265.4, "ωB97M-V SMD solvation": 1165.8, "B3LYP-D4 nuclear motion, with spin and symmetry": -28.9, "total with no outer waters": -128.6, "ωB97M-V change to the model with outer waters": 65.2, "total with 12 outer waters": -63.4}, "species": [{"species": "[In(H₂O)₆]³⁺", "spin": "singlet", "coordination_number": 6, "shape": "octahedral", "bonds_to_the_centre": [{"donor": "H₂O", "B3LYP-D4_lengths_Å": [2.191, 2.192, 2.193, 2.193, 2.197, 2.199], "ωB97M-V_bond_orders": [0.33, 0.33, 0.33, 0.33, 0.33, 0.33]}], "ωB97M-V_charges_e": {"In": 1.79, "H₂O, on average": 0.2}, "most_positive_proton": {"on": "O", "ωB97M-V_charge_e": 0.451, "B3LYP-D4_bond_length_Å": 0.974}, "ωB97M-V_levels_eV": {"highest filled": -13.05, "lowest empty": -0.287}, "ωB97M-V_dipole_D": 6.04, "ωB97M-V_SMD_solvation_energy_kJ_per_mol": -1974.4, "B3LYP-D4_zero_point_energy_kJ_per_mol": 389.9, "symmetry_number": 24, "searched": {"relaxations by the learned potential": 264, "constitutions ranked by DFT": 9, "forms that DFT began to relax": 6}, "other_forms": [{"form": "[In(H₂O)₇]³⁺", "spin": "singlet", "shape": "capped trigonal prismatic", "donors": {"H₂O": 7}, "free_energy_above_it_with_no_outer_waters_kJ_per_mol": {"ωB97M-V": 15.3, "PBE0-D3(BJ)": 21.7, "r²SCAN-D4": 11.4, "LC-ωPBE-D3(BJ)": 23.9}}, {"form": "[In(H₂O)₈]³⁺", "spin": "singlet", "shape": "square antiprismatic", "donors": {"H₂O": 8}, "free_energy_above_it_with_no_outer_waters_kJ_per_mol": {"ωB97M-V": 23.5, "PBE0-D3(BJ)": 35.5, "r²SCAN-D4": 18.6, "LC-ωPBE-D3(BJ)": 40.1}}], "forms_compared_with_outer_waters": {"about": "Each is from its own search, and as DFT left it. Their free energies are by ωB97M-V and the learned potential's vibrations, and are unsure by about 10 kJ/mol. ", "forms": [{"form": "[In(H₂O)₆]³⁺", "spin": "singlet", "shape": "octahedral", "donors": {"H₂O": 6}, "free_energy_kJ_per_mol": 0}, {"form": "[In(H₂O)₈]³⁺", "spin": "singlet", "shape": "dodecahedral", "donors": {"H₂O": 8}}]}, "its_clusters_with_outer_waters": [{"hydrogen_bonds_given_to_the_outer_waters": 12, "hydrogen_bonds_taken_from_them": 3, "ωB97M-V_charge_on_them_e": 0.91, "B3LYP-D4_bonds_to_the_centre_Å": {"H₂O": [2.196, 2.199, 2.2, 2.203, 2.204, 2.215]}, "ωB97M-V_chemical_potential_less_that_with_no_outer_waters_kJ_per_mol": -68.6}, {"hydrogen_bonds_given_to_the_outer_waters": 12, "hydrogen_bonds_taken_from_them": 2, "ωB97M-V_charge_on_them_e": 0.98, "B3LYP-D4_bonds_to_the_centre_Å": {"H₂O": [2.168, 2.185, 2.198, 2.198, 2.219, 2.233]}, "ωB97M-V_chemical_potential_less_that_with_no_outer_waters_kJ_per_mol": -74.7}]}, {"species": "C₆H₁₂NO₄⁻", "spin": "singlet", "the_ligands'_movable_protons_are_on": {"alcohol O": 2}, "most_positive_proton": {"on": "O", "ωB97M-V_charge_e": 0.372, "B3LYP-D4_bond_length_Å": 0.985}, "ωB97M-V_most_negative_donor's_charge_e": -0.76, "ωB97M-V_levels_eV": {"highest filled": -7.805, "lowest empty": 1.123}, "ωB97M-V_dipole_D": 12.23, "ωB97M-V_SMD_solvation_energy_kJ_per_mol": -266.5, "B3LYP-D4_zero_point_energy_kJ_per_mol": 498.7, "symmetry_number": 1, "searched": {"relaxations by the learned potential": 440, "constitutions ranked by DFT": 7, "forms that DFT began to relax": 13}, "its_clusters_with_outer_waters": [{"hydrogen_bonds_given_to_the_outer_waters": 0, "hydrogen_bonds_taken_from_them": 7, "ωB97M-V_charge_on_them_e": -0.53, "ωB97M-V_chemical_potential_less_that_with_no_outer_waters_kJ_per_mol": -14.4}, {"hydrogen_bonds_given_to_the_outer_waters": 0, "hydrogen_bonds_taken_from_them": 7, "ωB97M-V_charge_on_them_e": -0.47, "ωB97M-V_chemical_potential_less_that_with_no_outer_waters_kJ_per_mol": -15.6}, {"hydrogen_bonds_given_to_the_outer_waters": 0, "hydrogen_bonds_taken_from_them": 7, "ωB97M-V_charge_on_them_e": -0.48, "ωB97M-V_chemical_potential_less_that_with_no_outer_waters_kJ_per_mol": -11.0}]}, {"species": "[In(C₆H₁₂NO₄)(H₂O)₃]²⁺", "spin": "singlet", "coordination_number": 7, "shape": "capped octahedral", "opposite_each_other": ["H₂O and alcohol OH of C₆H₁₂NO₄", "H₂O and carboxyl O of C₆H₁₂NO₄"], "bonds_to_the_centre": [{"donor": "carboxyl O of C₆H₁₂NO₄", "B3LYP-D4_lengths_Å": [2.17], "ωB97M-V_bond_orders": [0.39]}, {"donor": "alcohol OH of C₆H₁₂NO₄", "B3LYP-D4_lengths_Å": [2.263, 2.323], "ωB97M-V_bond_orders": [0.29, 0.26]}, {"donor": "amine N of C₆H₁₂NO₄", "B3LYP-D4_lengths_Å": [2.375], "ωB97M-V_bond_orders": [0.31]}, {"donor": "H₂O", "B3LYP-D4_lengths_Å": [2.25, 2.277, 2.278], "ωB97M-V_bond_orders": [0.29, 0.28, 0.28]}], "ωB97M-V_charges_e": {"In": 1.55, "C₆H₁₂NO₄": -0.08, "H₂O, on average": 0.18}, "the_ligands'_movable_protons_are_on": {"alcohol O, bound to the centre": 2}, "most_positive_proton": {"on": "O", "ωB97M-V_charge_e": 0.44, "B3LYP-D4_bond_length_Å": 0.973}, "ωB97M-V_levels_eV": {"highest filled": -10.26, "lowest empty": 0.084}, "ωB97M-V_dipole_D": 22.4, "ωB97M-V_SMD_solvation_energy_kJ_per_mol": -982.7, "B3LYP-D4_zero_point_energy_kJ_per_mol": 707.9, "symmetry_number": 1, "searched": {"relaxations by the learned potential": 264, "constitutions ranked by DFT": 32, "forms that DFT began to relax": 9}, "other_forms": [{"form": "[In(C₆H₁₂NO₄)(H₂O)₂]²⁺", "spin": "singlet", "shape": "octahedral", "donors": {"amine N of C₆H₁₂NO₄": 1, "alcohol OH of C₆H₁₂NO₄": 2, "carboxyl O of C₆H₁₂NO₄": 1, "H₂O": 2}, "the_ligands'_movable_protons_are_on": {"alcohol O, bound to the centre": 2}, "free_energy_above_it_with_no_outer_waters_kJ_per_mol": {"ωB97M-V": 14.7, "PBE0-D3(BJ)": 9.4, "r²SCAN-D4": 18.1, "LC-ωPBE-D3(BJ)": 7.1}}, {"form": "[In(C₆H₁₂NO₄)(H₂O)₄]²⁺", "spin": "singlet", "shape": "capped trigonal prismatic", "donors": {"amine N of C₆H₁₂NO₄": 1, "alcohol OH of C₆H₁₂NO₄": 1, "carboxyl O of C₆H₁₂NO₄": 1, "H₂O": 4}, "the_ligands'_movable_protons_are_on": {"alcohol O": 1, "alcohol O, bound to the centre": 1}, "free_energy_above_it_with_no_outer_waters_kJ_per_mol": {"ωB97M-V": 34.2, "PBE0-D3(BJ)": 33.1, "r²SCAN-D4": 29.6, "LC-ωPBE-D3(BJ)": 40.4}}], "B3LYP-D4_harmonic_wavenumbers_cm⁻¹": "40 50 65 74 94 119 128 137 141 154 162 166 174 181 194 212 240 259 282 295 308 321 326 351 378 415 436 456 470 476 485 525 541 582 590 627 632 637 662 737 815 880 896 918 945 994 1024 1036 1062 1064 1074 1125 1150 1223 1238 1267 1286 1296 1317 1355 1364 1382 1391 1393 1418 1438 1440 1457 1460 1464 1482 1576 1581 1586 1658 3062 3063 3071 3078 3092 3127 3131 3137 3144 3160 3728 3730 3737 3739 3754 3802 3807 3813", "B3LYP-D4_atoms_Å": "In 0.000 0.000 0.000; N 2.167 0.598 0.768; C 3.095 -0.557 0.667; C 2.806 -1.374 -0.580; O 1.413 -1.740 -0.611; C 2.000 1.054 2.175; C 1.100 0.134 2.971; O -0.150 0.044 2.257; C 2.598 1.722 -0.086; C 1.442 2.602 -0.560; O 0.271 2.068 -0.600; O 1.681 3.759 -0.926; H 4.140 -0.207 0.663; H 2.955 -1.193 1.550; H 3.424 -2.281 -0.596; H 2.989 -0.804 -1.501; H 2.984 1.129 2.665; H 1.554 2.058 2.152; H 0.918 0.568 3.964; H 1.524 -0.874 3.090; H 3.345 2.342 0.434; H 3.071 1.328 -0.997; O -1.309 -1.838 0.310; O -2.111 0.844 0.122; O -0.439 -0.279 -2.189; H 1.261 -2.519 -0.048; H -0.743 -0.608 2.668; H -1.378 -2.408 -0.476; H -1.006 -2.419 1.029; H -2.141 1.782 0.373; H -2.706 0.383 0.737; H -1.193 0.244 -2.512; H -0.615 -1.196 -2.459", "its_clusters_with_outer_waters": [{"hydrogen_bonds_given_to_the_outer_waters": 8, "hydrogen_bonds_taken_from_them": 3, "ωB97M-V_charge_on_them_e": 0.48, "B3LYP-D4_bonds_to_the_centre_Å": {"carboxyl O of C₆H₁₂NO₄": [2.208], "alcohol OH of C₆H₁₂NO₄": [2.24, 2.341], "amine N of C₆H₁₂NO₄": [2.406], "H₂O": [2.209, 2.26, 2.288]}, "ωB97M-V_chemical_potential_less_that_with_no_outer_waters_kJ_per_mol": -47.2}], "the_first_cluster's_B3LYP-D4_atoms_Å": "In 0.000 0.000 0.000; N 2.164 0.554 0.894; C 3.118 -0.568 0.734; C 2.852 -1.320 -0.560; O 1.475 -1.707 -0.627; C 1.900 0.873 2.318; C 1.036 -0.179 2.983; O -0.153 -0.391 2.201; C 2.603 1.759 0.174; C 1.438 2.693 -0.128; O 0.266 2.189 -0.119; O 1.672 3.887 -0.402; H 4.156 -0.198 0.761; H 2.986 -1.258 1.577; H 3.493 -2.211 -0.617; H 3.043 -0.693 -1.442; H 2.849 0.971 2.871; H 1.386 1.843 2.358; H 0.751 0.172 3.986; H 1.566 -1.137 3.087; H 3.379 2.302 0.738; H 3.036 1.472 -0.796; O -1.309 -1.869 -0.174; O -2.115 0.793 0.074; O -0.064 0.200 -2.199; H 1.297 -2.494 -0.054; H -0.524 -1.289 2.472; H -1.525 -2.012 -1.134; H -0.814 -2.673 0.127; H -2.297 1.773 0.068; H -2.711 0.350 0.720; H -0.457 1.066 -2.532; H -0.604 -0.522 -2.600; O 0.398 -3.676 0.888; H 0.384 -4.636 0.763; H 0.024 -3.490 1.789; O -1.072 2.446 -3.188; H -0.836 3.244 -2.664; H -2.057 2.435 -3.145; O -0.790 -2.758 3.108; H -1.758 -2.924 3.246; H -0.361 -2.821 3.997; O -3.843 2.579 -2.753; H -3.992 1.621 -2.587; H -3.633 2.938 -1.865; O 0.491 -2.839 5.529; H -0.100 -2.735 6.292; H 0.956 -3.675 5.696; O -3.483 -2.961 3.383; H -3.873 -3.799 3.093; H -3.644 -2.326 2.639; O -0.670 4.677 -1.524; H 0.210 4.521 -1.090; H -0.673 5.597 -1.828; O -2.740 3.388 -0.269; H -1.999 3.935 -0.630; H -3.136 3.909 0.446; O -1.840 -1.785 -2.803; H -2.686 -1.276 -2.710; H -1.982 -2.476 -3.467; O -3.570 -1.187 1.317; H -4.373 -1.238 0.751; H -2.855 -1.601 0.784; O -3.796 -0.108 -2.050; H -3.182 0.185 -1.341; H -4.550 -0.511 -1.564; O -5.764 -1.243 -0.427; H -6.533 -0.696 -0.200; H -6.131 -2.111 -0.660"}], "run_times": ["a search by a learned potential (OrbMol-v2, with a cheap continuum), with single points by B3LYP-D4 in C-PCM water in PySCF, 2 runs (3 to 25 atoms): 18 to 179 s each on 8 vCPUs (AMD EPYC).", "relaxation of the likeliest forms by B3LYP-D4 in C-PCM water, in PySCF, 4 runs (19 to 25 atoms): 99 to 591 s each on 8 vCPUs (AMD EPYC, Intel Xeon).", "a search by a learned potential (OrbMol-v2, with a cheap continuum), with single points and forces by B3LYP-D4 in C-PCM water in PySCF (25 atoms): 411 s on 8 vCPUs (AMD EPYC).", "relaxation of the likeliest forms by B3LYP-D4 in C-PCM water, in PySCF (3 atoms): 17 s on 4 vCPUs (AMD EPYC).", "vibrations by B3LYP-D4 in C-PCM water, in PySCF (3 atoms): 5 s on 4 vCPUs (AMD EPYC).", "def2-TZVPD single points in PySCF, in four functionals in SMD water, and in ωB97M-V also in C-PCM and a vacuum, 7 runs (3 to 25 atoms): 11 to 1,092 s each on 4 vCPUs (AMD EPYC, Intel Xeon).", "vibrations by B3LYP-D4 in C-PCM water, in PySCF, 5 runs (19 to 30 atoms): 238 to 1,263 s each on 16 vCPUs (AMD EPYC, Intel Xeon).", "a search of outer waters by a learned potential (OrbMol-v2, with a cheap continuum), 8 runs (55 to 69 atoms): 778 to 2,140 s each on 32 vCPUs (AMD EPYC, Intel Xeon).", "relaxation with outer waters by B3LYP-D4 in C-PCM water, in PySCF, 7 runs (55 to 61 atoms): 725 to 1,228 s each on 16 vCPUs (AMD EPYC, Intel Xeon).", "def2-TZVPD single points in PySCF, in three functionals in SMD water, 2 runs (55 atoms): 1,072 to 1,727 s each on 16 vCPUs (AMD EPYC).", "def2-TZVPD single points in PySCF, in three functionals in SMD water, 6 runs (59 to 69 atoms): 695 to 1,508 s each on 32 vCPUs (AMD EPYC, Intel Xeon).", "vibrations with outer waters by B3LYP-D4 in C-PCM water, in PySCF, 14 runs (55 to 69 atoms): 1,533 to 4,134 s each on 32 vCPUs (AMD EPYC, Intel Xeon).", "a search by a learned potential (OrbMol-v2, with a cheap continuum), with single points by B3LYP-D4 in C-PCM water in PySCF (23 atoms): 289 s on 16 vCPUs (AMD EPYC).", "a search by a learned potential (OrbMol-v2, with a cheap continuum), with single points and forces by B3LYP-D4 in C-PCM water in PySCF, 2 runs (23 to 42 atoms): 237 to 1,396 s each on 16 vCPUs (AMD EPYC).", "relaxation of the likeliest forms by B3LYP-D4 in C-PCM water, in PySCF (39 atoms): 1,121 s on 16 vCPUs (AMD EPYC).", "def2-TZVPD single points in PySCF, in four functionals in SMD water, and in ωB97M-V also in C-PCM and a vacuum, 3 runs (30 to 36 atoms): 1,066 to 1,376 s each on 8 vCPUs (AMD EPYC).", "def2-TZVPD single points in PySCF, in four functionals in SMD water, and in ωB97M-V also in C-PCM and a vacuum (39 atoms): 1,005 s on 16 vCPUs (Intel Xeon).", "vibrations by B3LYP-D4 in C-PCM water, in PySCF, 2 runs (33 to 36 atoms): 900 to 1,642 s each on 32 vCPUs (AMD EPYC).", "relaxation with outer waters by B3LYP-D4 in C-PCM water, in PySCF (69 atoms): 886 s on 32 vCPUs (AMD EPYC)."]}